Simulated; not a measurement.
{"formula": "Y2Co3Sn5", "space_group": "Cmc2_1", "property": "magnetic ground state among collinear orders", "method": {"name": "r²SCAN", "program": "dft", "known_error": "On metals of V to Ni other than oxides and halides in our tests, it told rightly whether a magnet has a net moment or is an antiferromagnet in 82 of 96, made strong magnets' net moments 14% too large on average, and gave moments to 13 of 22 that have no magnetic order. Its competing phases and elements may have used any of our builds. Put on one zero, their energies agreed within 0.13 meV per atom in nine of ten, but about one magnetic run in fifty ended in another state."}, "notes": ["The moments are spins alone, and a site's is that within a sphere whose radius is about 0.4 of its atom's shortest bond.", "A label such as Co1 counts that element's sites, in the structure's order.", "The values with spin–orbit coupling rest on a further run, with no atom moved and the spins started along c. All the others leave it out.", "r²SCAN puts the magnetic metals Cr, Fe and Co too low in energy beside many of their compounds, so one that has been made can seem unstable, most of all where that element is among its competing phases.", "Plain r²SCAN's moments in the antiferromagnetic metals that we tested were about right where the measured ones are large, but 1 to 2 μB too high where those are about 2 μB or less. Plain r²SCAN also gives moments, small or large, to many metals that have no magnetic order."], "caution": "Some of these results are doubtful; see the notes after them.", "structure": {"cell": {"a": 4.264, "b": 25.959, "c": 7.134}, "sites": [["Y", "4a", 0, 0.0258, 0], ["Y", "4a", 0, 0.3273, 0.0161], ["Co", "4a", 0, 0.1062, 0.7414], ["Co", "4a", 0, 0.2776, 0.5236], ["Co", "4a", 0, 0.4502, 0.778], ["Sn", "4a", 0, 0.0943, 0.377], ["Sn", "4a", 0, 0.2036, 0.8127], ["Sn", "4a", 0, 0.2133, 0.2335], ["Sn", "4a", 0, 0.3785, 0.4966], ["Sn", "4a", 0, 0.4514, 0.1653]], "relaxed_in": "r²SCAN", "starting_structure": "a calculated one from the Alexandria database"}, "values": {"magnetic_order": "antiferromagnetic", "kind_of_order_is_decided_in_this_method": true, "net_moment_μB_per_formula_unit": 0.0, "site_moments_μB": {"Co1": [0.62, -0.62], "Co2": [0.05, -0.05], "Co3": [1.12, -1.12]}, "with_spin_orbit": {"sizes_of_spin_moments_μB": {"Co": {"from": 0.06, "to": 1.14}}}, "without_it_on_the_same_k_points": {"sizes_of_spin_moments_μB": {"Co": {"from": 0.06, "to": 1.14}}}, "list_of_orders": [{"order": "the ground state's order (spins opposed in half of the Co1–Co3 pairs at 4.16 Å, all of the Co3–Co3 pairs at 4.40 Å, none of the Co1–Co1 pairs at 6.54 Å and half at 8.53 Å)", "energy_meV_per_magnetic_atom": -9.0}, {"order": "spins opposed in half of the Co1–Co3 pairs at 4.16 Å, all of the Co3–Co3 pairs at 4.40 Å, all of the Co1–Co1 pairs at 6.54 Å and half at 8.53 Å", "energy_meV_per_magnetic_atom": -8.6}, {"order": "spins opposed in all of the Co1–Co3 pairs at 4.16 Å, none of the Co3–Co3 pairs at 4.40 Å, none of the Co1–Co1 pairs at 6.54 Å and all at 8.53 Å", "energy_meV_per_magnetic_atom": -1.8}, {"order": "spins opposed in all of the Co1–Co3 pairs at 4.16 Å, none of the Co3–Co3 pairs at 4.40 Å, none of the Co1–Co1 pairs at 6.54 Å and none at 8.53 Å (0.5 to 0.9 μB on Co)", "energy_meV_per_magnetic_atom": 0}]}, "ground_state": {"method": "r²SCAN", "program": "dft", "energy_above_hull_meV_per_atom": 83}, "notes_on_the_results": {"notes": ["By their coarse meshes of k-points, the list's energies can be several meV off.", "Learned potentials relaxed some other structures of this formula and put them higher, and DFT didn't calculate them, so one may still be lower.", "Spins are opposed in half of the Co1–Co3 pairs at 4.20 Å and in all of the Co1–Co1 pairs at 4.26 Å.", "This is the lowest state found from 17 collinear starts. The list's distances and energies, per magnetic atom, are from rougher runs with fewer k-points, on the structure relaxed from parallel spins. With the two compared states relaxed and with the full k-points, this state lies 13.7 meV per magnetic atom below the state that parallel spins led to. Some spins of a parallel start turned over by themselves, so there is no relaxed parallel state to compare with. The list leaves out further states, from −1.6 up. The atoms that count as magnetic here are 2/3 of the Co.", "In its magnetic order, a distortion shifts atoms by up to 0.02 Å, which is averaged out in the structure that is given."]}}